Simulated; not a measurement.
{"formula": "In2S3", "space_group": "Cm", "property": "phonon spectrum", "method": {"name": "harmonic phonons by finite displacements in r²SCAN+rVV10", "program": "Our DFT code for the forces and phonopy 4.13 for the interpolation, with our own scripts for the force constants and sums", "known_error": "In our tests of r²SCAN, 11 of 136 crystals with a measured structure had an imaginary mode, and in 7 crystals whose lowest mode was at 20i to 73i cm⁻¹, VASP's lay within 9 cm⁻¹ of it."}, "notes": ["The force constants are from frozen waves at 6 distinct wavevectors, on a superlattice that is at least 7 Å across.", "The LO–TO splitting is from Born charges and ε∞ found by perturbation theory in our DFT code with r²SCAN.", "The optical frequencies at Γ are without the shift of the longitudinal modes.", "The zone's boundary is listed only where a wave doubles the cell.", "A negative frequency is an imaginary one.", "Wavevectors q are in the reciprocal axes of the conventional cell.", "The remaining notes are on the crystal's structure and ground state.", "The gap in r²SCAN+rVV10 is typically 20 to 30% too narrow, by our tests."], "caution": "Some of these results are doubtful; see the notes after them.", "values": {"has_imaginary_modes": true, "most_imaginary_frequency_cm-1": -18, "most_imaginary_at": "q = (1, 0, 1/2)", "highest_frequency_cm-1": 334, "optical_frequencies_at_gamma_cm-1": [34, 42, 62, 87, 148, 238, 252, 264, 268, 278, 296, 298], "highest_longitudinal_frequency_at_gamma_cm-1": 330, "frequencies_at_zone_boundary_cm-1": {"q = (1, 0, 1/2)": [-18, 51, 67, 71, 110, 129, 135, 229, 239, 257, 280, 282, 286, 321, 334], "q = (1, 0, 0)": [14, 52, 67, 71, 110, 131, 134, 225, 243, 256, 279, 282, 288, 322, 332], "q = (0, 0, 1/2)": [19, 22, 33, 35, 37, 56, 82, 146, 239, 257, 264, 277, 292, 295, 308], "q = (1/2, 1/2, 0)": [43, 57, 72, 77, 86, 145, 152, 217, 244, 276, 280, 283, 286, 318, 326], "q = (1/2, 1/2, 1/2)": [44, 60, 73, 75, 86, 144, 151, 216, 247, 274, 279, 284, 288, 319, 324]}, "dispersion_cm-1": {"(ζ, 0, 0)": {"ζ = 0": [0, 0, 0, 34, 42, 62, 103, 162, 238, 257, 264, 274, 294, 298, 331], "ζ = 1/4*": [-19, -13, 42, 47, 70, 77, 104, 178, 240, 256, 267, 281, 290, 296, 331], "ζ = 1/3*": [-20, -12, 47, 59, 83, 85, 103, 189, 242, 254, 269, 283, 287, 299, 330], "ζ = 1/2*": [-18, 15, 56, 73, 102, 102, 109, 208, 247, 248, 273, 279, 286, 308, 330], "ζ = 3/4*": [6, 39, 67, 72, 108, 123, 130, 225, 241, 253, 277, 279, 287, 319, 331], "ζ = 1": [14, 52, 67, 71, 110, 131, 134, 225, 243, 256, 279, 282, 288, 322, 332]}, "(0, ζ, 0)": {"ζ = 0": [0, 0, 0, 42, 46, 87, 117, 148, 252, 259, 268, 278, 296, 298, 317], "ζ = 1/6*": [-15, 36, 45, 68, 71, 90, 141, 167, 248, 263, 273, 279, 289, 296, 319], "ζ = 1/4*": [19, 50, 58, 71, 84, 108, 146, 192, 243, 266, 276, 280, 287, 297, 320], "ζ = 1/2*": [30, 53, 74, 86, 105, 143, 171, 219, 228, 274, 277, 290, 300, 303, 320], "ζ = 3/4*": [18, 37, 79, 95, 116, 130, 185, 208, 229, 276, 279, 282, 299, 311, 322], "ζ = 1": [14, 52, 67, 71, 110, 131, 134, 225, 243, 256, 279, 282, 288, 322, 332]}, "(0, 0, ζ)": {"ζ = 0": [0, 0, 0, 34, 43, 62, 88, 149, 238, 256, 264, 277, 289, 297, 308], "ζ = 1/8*": [7, 7, 12, 34, 43, 61, 87, 148, 238, 256, 264, 277, 290, 297, 308], "ζ = 1/4*": [13, 14, 24, 33, 41, 59, 85, 147, 238, 257, 264, 277, 290, 296, 308], "ζ = 3/8*": [17, 20, 32, 33, 39, 57, 83, 146, 239, 257, 264, 277, 291, 296, 308], "ζ = 1/2": [19, 22, 33, 35, 37, 56, 82, 146, 239, 257, 264, 277, 292, 295, 308]}}, "density_of_states": {"bin_width_cm-1": 20, "percent_of_modes": [2, 4, 7, 9, 8, 5, 4, 5, 2, 1, 4, 5, 4, 14, 12, 7, 5], "percent_imaginary": 2.1}, "mean_frequency_cm-1": null, "zero_point_energy_meV_per_atom": null, "vibrational_entropy_J_per_K_mol_atoms": null, "isochoric_heat_capacity_J_per_K_mol_atoms": null}, "measured": ["Measured on In2S3 (beta, I41/amd): highest zone-centre phonon 368 cm⁻¹ (300 K, Raman).", "Measured on In2S3 (tetragonal defect spinel, I41/amd): highest zone-centre phonon 367 cm⁻¹ (Raman scattering)."], "structure": {"cell": {"a": 6.677, "b": 3.782, "c": 9.303, "beta": 104.37}, "sites": [["In", "2a", 0, 0, 0], ["In", "2a", 0.182, 0, 0.5982], ["S", "2a", 0.3723, 0, 0.1347], ["S", "2a", 0.5312, 0, 0.799], ["S", "2a", 0.8062, 0, 0.4641]], "relaxed_in": "r²SCAN+rVV10", "starting_structure": "a calculated one from the Alexandria database"}, "ground_state": {"method": "r²SCAN+rVV10", "program": "our DFT code", "energy_above_hull_meV_per_atom": 27, "magnetic_order": "none"}, "repeats": [{"of": "harmonic phonons", "report": ["Where the record gives no value, any figure that this repeat has for it isn't a value either.", "VASP repeated the harmonic phonons with r²SCAN+rVV10, on our DFT code's structure, at all its wavevectors. The Born charges and ε∞ are our DFT code's.", "Stability of the harmonic phonons in r²SCAN+rVV10: there are imaginary modes at 1 of the 6 wavevectors that were calculated. The lowest mode is 19i cm⁻¹ at q = (1, 0, 1/2). It has 67% of its kinetic energy on In and 33% on S, and moves the atoms mostly along b. So the crystal would distort at 0 K, unless zero-point motion prevents it. Heat can make such a structure stable, which harmonic phonons can't show. The interpolation between the waves goes down to 32i cm⁻¹, which may be its own error. Here q is in the reciprocal axes of the conventional cell.", "At Γ the optical modes are at 33, 42, 62, 87, 148, 237, 251, 264, 267, 277, 296 and 298 cm⁻¹. That is without the field of a longitudinal wave, with which the highest is 329 cm⁻¹. The whole spectrum's top is 333 cm⁻¹.", "On the zone's boundary, where a wave doubles the cell, the lowest mode at each point is 19i cm⁻¹ at q = (1, 0, 1/2), 14 cm⁻¹ at q = (1, 0, 0), 19 cm⁻¹ at q = (0, 0, 1/2), 43 cm⁻¹ at q = (1/2, 1/2, 0) and 44 cm⁻¹ at q = (1/2, 1/2, 1/2).", "The following don't count as values, since they need every mode to be real. With every imaginary mode, which is 2.1% of all, taken as a real one of the same size, the sums over the zone give a mean frequency of 184 cm⁻¹, a zero-point energy of 34.3 meV per atom, and at 298 K an entropy of 35.3 and a heat capacity of 23.0 J/(K·mol of atoms).", "For this check both codes moved the atoms by about 0.025 Å, and not the first run's 0.003, so our test by energy that the electrons kept their state is looser. VASP's energy at rest isn't tested, since the codes' energies can't be compared.", "VASP repeated the forces on our DFT code's structure. VASP finds a mode of 19i cm⁻¹ at q = (1, 0, 1/2), so it gives no value that needs every mode to be real."], "run_times": {"this_calculation": ["Our DFT code, r²SCAN+rVV10 single point, 20 runs (5 atoms, 240 k-points): 11 to 17 s each on 4 vCPUs (AMD EPYC), summing to 4.9 min.", "Our DFT code, r²SCAN+rVV10 single point, 60 runs (10 atoms, 120 k-points): 5 to 12 s each on 16 vCPUs, summing to 9.0 min.", "phonopy, phonon spectrum and thermal properties from given force constants (5 atoms): 2 s on 4 vCPUs (AMD EPYC)."]}}], "notes_on_the_results": {"notes": ["There are imaginary modes at 1 of the 6 wavevectors that were calculated. The lowest calculated mode is 18i cm⁻¹ at q = (1, 0, 1/2). It has 67% of its kinetic energy on In and 33% on S, and moves the atoms mostly along b. So the crystal would probably distort at 0 K, unless zero-point motion prevents it. Heat can make such a structure stable, which harmonic phonons can't show. The interpolation between the waves goes down to 32i cm⁻¹, which may be its own error.", "The sums over the modes don't count as values, since they need every mode to be real. With every imaginary mode, which is 2.1% of all, taken as a real one of the same size, the sums over the zone give a mean frequency of 185 cm⁻¹, a zero-point energy of 34.3 meV per atom, and at 298 K an entropy of 35.3 and a heat capacity of 23.0 J/(K·mol of atoms).", "The dispersion's lines are in the reciprocal axes of the conventional cell, and run from Γ up to the wave that doubles the primitive cell. A point with * is interpolated, which is least sure for the lowest branches, and can make a real mode imaginary. At ζ = 0 the longitudinal modes have their shift for that direction. On a superlattice under 10 Å across, a low mode with * can be off by half or more, as one was in our test of HfVGe. A mode with * that lies below the lowest calculated one may be the interpolation's own error. Here the interpolation may well make the lowest modes too soft.", "The remaining notes are on the crystal's structure and ground state.", "The crystal lies 27 meV per atom above another structure of this formula, a measured one (COD 4000813) in space group I4_1/amd."]}, "run_times": {"this_property": ["Our DFT code, r²SCAN+rVV10 single point, 21 runs (5 atoms, 240 k-points): 12 to 18 s each on 4 vCPUs (AMD EPYC), summing to 5.4 min.", "Our DFT code, r²SCAN+rVV10 single point, 60 runs (10 atoms, 120 k-points): 6 to 12 s each on 16 vCPUs, summing to 8.7 min.", "Our DFT code, r²SCAN DFPT permittivity and Born charges with their ground state (5 atoms, 144 k-points, further k-points of its own for the field's response): 18 s on 16 vCPUs (AMD EPYC).", "phonopy, phonon spectrum and thermal properties from given force constants (5 atoms): 2 s on 4 vCPUs (AMD EPYC).", "phonopy, phonon density of states from given force constants (5 atoms): 2 s on 4 vCPUs (AMD EPYC).", "phonopy, phonon dispersion from given force constants (5 atoms): 1 s on 4 vCPUs (AMD EPYC).", "Together these used 2.8 vCPU-hours."]}}